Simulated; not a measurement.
{"material": "amorphous SiO₂/largely crystalline HfO₂ with an oxide layer of 50% In and 50% La, at 10.9×10¹⁴ cations/cm²", "family": "thinner and thicker dipole layers between amorphous silica and largely crystalline hafnia", "design": {"dopant": "In", "codopant": "La", "share": 50, "cations": 12}, "added_cations_1e14_per_cm2": {"In": 5.44, "La": 5.44}, "method": "Learned potentials made this structure. NEP89 quenched the two films, and PET-MAD relaxed them, and then, with every mass set to 25 u, melted the middle of the stack at 5000 K, held it at 3200 K for 4.5 ps, cooled it to 1400 K in 9 ps and then to 100 K, and relaxed it. r²SCAN at 500 eV (PAW, Γ point, dipole correction) then relaxed it for up to 12 steps, towards 0.12 eV/Å. Atoms tagged 0 stayed where the potentials put them, and those tagged 2 moved as one body. The undoped stacks' and crystalline oxides' values were calculated beforehand in the DFT code, with the same PAW files. A threshold shift is the vacuum step of a blank, which is the same stack with a layer of HfO₂, less this stack's. The blank's layer has as many cations as this one. What HSE06 adds to the blank is taken from a blank with eight. No cell was tested for whether bonds still join the silica to the hafnia.", "check_against_measurements": "At this dose the method failed its check. With La, Al and Y, mean shifts from the blank were 0.37 V off, where predicting no shift gives 0.29, though the three came out in the measured order. From the stack with no layer, which wasn't the check's zero, they were 0.20 V off. The measured values were interpolated or scaled from other doses, and the other elements and quantities are unchecked at this one. No measured shift was compared for In. Measured with La alone, in other stacks: −55 mV for each 10¹⁴/cm² (Suarez-Segovia et al., IEEE Electron Device Letters), and −0.35 V from a cap of unknown dose (Sato et al., VLSI Symposium 2008).", "limits": "There is no silicon channel, gate metal or fixed charge, and the layer was put at the interface by hand. The potentials have no explicit long-range electrostatics. PET-MAD's energies favour large dipoles more than r²SCAN's do, so it probably exaggerates differences between layers. The slab's free faces can set its gap. The melt's height is fixed by an assumed volume for each oxide, which the added thickness mostly repeats.", "note": "This is one small glass. Its step scatters from glass to glass by 0.6 to 1.2 V, depending on the layer, so only the mean of many is a prediction. A state's shares are as the DFT code divides it among the atoms, and another division would give other shares.", "zero_of_the_shifts": "The blank only adds HfO₂ to HfO₂, which should shift nothing, yet its vacuum step lies 0.41 ± 0.05 V from that of the stack with no layer, for an unknown cause. So the zero of these shifts is unsure by about that much, and those from the blank were mostly more negative than the measured ones.", "threshold_shift_of_all_cells_V": {"mean": -0.712, "standard_error": 0.066, "cells": 126, "mean_from_the_stack_with_no_layer": -0.309}, "r2SCAN": {"vacuum_step_hafnia_less_silica_eV": -0.711, "slab_gap_eV": 2.358, "highest_filled_state_shares": {"O": 0.95, "Si": 0.0, "Hf": 0.05, "In": 0.0, "La": 0.0}, "lowest_empty_state_shares": {"O": 0.56, "Si": 0.02, "Hf": 0.02, "In": 0.38, "La": 0.03}, "threshold_shift_V": -1.12, "largest_force_left_eV_per_angstrom": 0.07, "dopants": {"In": {"effective_coordination_number": 4.76, "oxygen_bond_angstrom": 2.124, "share_of_its_oxygens_on_Si": 0.35, "share_of_its_oxygens_on_Hf": 0.48}, "La": {"effective_coordination_number": 5.47, "oxygen_bond_angstrom": 2.425, "share_of_its_oxygens_on_Si": 0.5, "share_of_its_oxygens_on_Hf": 0.42}}, "Si_O_Si_bridges": 41, "oxygens_on_one_Si": 14, "O_O_bonds": 0}, "structure_from_the_learned_potentials": {"cell_angstrom": [10.5, 10.5, 31.0], "elements": "O Si O Si O O O Si Si Si Si O O O O O O O Si O O O O O O O O Si Si O O O Si Si Si Si O O O O O Si O Si Si O O Si O O O Si Si Si O O Si O O O O O O O O O O Si Si O O Si O O O Hf Hf O O O O Hf Hf O O Hf O O O Hf Hf O Hf O O O O O O Hf Hf Hf O Hf Hf O O O O O O O O O Hf Hf Hf O O O O Hf Hf O O O Hf O O Hf O Hf Hf O Hf O O O O Hf O O O O O O O O In O In La O O O O O In O La In O O La O O La In La O La In O O", "tags": "000111001000100001110011001000101100001100001110000111111100111110111110122111221122221221111121112222111211111111122221222222111121212122122222111111111111111111111111111111", "positions_angstrom": [[5.39, 8.342, 6.058], [2.246, 3.444, 6.142], [2.34, 6.485, 8.126], [3.617, 8.962, 11.102], [9.149, 5.216, 10.885], [1.134, 0.67, 18.146], [1.194, 2.421, 5.424], [0.856, 8.887, 6.64], [7.854, 4.408, 10.359], [4.861, 2.137, 6.756], [2.404, 6.354, 6.497], [0.125, 1.775, 7.749], [9.478, 9.711, 10.715], [1.341, 10.381, 6.203], [5.27, 7.155, 8.373], [6.27, 3.005, 6.768], [5.158, 4.375, 8.616], [3.264, 3.781, 10.244], [2.105, 0.969, 11.164], [6.914, 7.026, 13.318], [3.773, 2.955, 5.849], [7.704, 4.504, 8.652], [10.13, 8.563, 12.979], [6.257, 4.6, 14.221], [3.962, 6.274, 6.128], [1.108, 8.76, 8.238], [3.418, 0.069, 10.837], [6.443, 4.4, 7.621], [5.823, 9.786, 6.671], [7.312, 9.922, 6.082], [7.174, 0.372, 10.414], [1.628, 7.661, 5.902], [7.185, 5.432, 13.142], [6.861, 1.776, 11.147], [0.986, 2.712, 8.729], [5.941, 8.342, 9.229], [6.418, 5.698, 6.629], [5.719, 9.681, 8.3], [2.52, 8.081, 10.303], [3.749, 0.469, 14.225], [4.353, 1.982, 8.307], [0.433, 1.247, 6.246], [5.031, 0.62, 6.198], [8.786, 10.09, 6.635], [3.453, 9.375, 14.179], [5.088, 8.52, 10.596], [1.468, 2.672, 15.942], [1.553, 7.498, 9.139], [9.752, 8.802, 6.372], [9.444, 0.815, 5.783], [1.853, 4.984, 5.806], [2.63, 3.829, 11.749], [0.173, 5.108, 10.442], [2.481, 3.798, 16.655], [1.123, 10.451, 11.896], [2.392, 2.236, 12.167], [10.094, 9.983, 12.194], [5.447, 2.455, 10.632], [0.121, 3.906, 9.376], [8.699, 10.322, 8.251], [7.517, 8.361, 9.582], [6.841, 4.969, 11.56], [8.678, 5.11, 13.797], [0.474, 6.579, 9.878], [1.532, 1.669, 9.834], [2.088, 3.343, 7.74], [1.165, 4.622, 11.666], [8.232, 9.843, 9.723], [4.534, 3.13, 9.456], [8.012, 2.816, 10.653], [9.437, 0.656, 13.067], [5.295, 6.881, 6.771], [6.701, 1.663, 12.759], [7.761, 0.454, 25.572], [7.433, 9.204, 23.758], [4.606, 5.682, 21.456], [4.61, 2.135, 21.396], [0.784, 7.394, 21.9], [10.202, 0.459, 25.521], [4.904, 9.21, 23.562], [5.894, 8.91, 19.783], [2.094, 3.948, 20.25], [1.07, 3.954, 24.047], [2.51, 3.953, 25.574], [4.951, 7.458, 25.52], [8.906, 5.704, 25.147], [0.63, 5.85, 19.75], [7.761, 3.954, 25.576], [2.183, 2.204, 23.76], [9.78, 2.217, 21.48], [7.256, 7.338, 20.324], [3.547, 3.894, 21.718], [7.251, 3.963, 20.097], [6.011, 0.409, 21.829], [2.511, 0.453, 25.573], [8.54, 2.341, 19.773], [5.867, 2.136, 19.735], [0.77, 0.483, 21.877], [7.433, 2.205, 23.76], [3.655, 5.703, 25.148], [3.656, 9.202, 25.147], [6.32, 3.955, 24.049], [4.574, 8.65, 15.175], [9.89, 5.701, 21.396], [9.899, 9.164, 21.443], [2.183, 9.204, 23.759], [6.055, 3.911, 21.795], [6.057, 7.438, 21.943], [8.791, 0.377, 21.496], [0.799, 4.088, 21.875], [1.82, 3.97, 18.143], [3.148, 2.189, 19.885], [8.731, 3.99, 21.646], [8.746, 7.444, 21.698], [5.901, 1.822, 17.535], [1.07, 0.454, 24.048], [8.907, 2.204, 25.149], [10.202, 3.959, 25.518], [10.156, 2.211, 23.563], [3.269, 9.276, 19.77], [7.761, 7.454, 25.573], [1.071, 7.454, 24.045], [8.906, 9.204, 25.148], [2.51, 7.452, 25.572], [10.155, 9.213, 23.562], [10.154, 5.713, 23.562], [4.628, 9.249, 21.433], [0.757, 9.163, 20.02], [5.918, 5.768, 19.891], [2.054, 7.495, 20.196], [2.183, 5.703, 23.759], [1.914, 0.478, 20.141], [6.32, 7.454, 24.048], [3.469, 0.429, 21.647], [6.32, 0.453, 24.047], [3.166, 5.684, 20.01], [7.433, 5.703, 23.761], [10.202, 7.459, 25.518], [3.539, 7.516, 21.643], [3.656, 2.203, 25.149], [4.905, 2.21, 23.565], [4.951, 3.958, 25.52], [4.952, 0.456, 25.52], [4.904, 5.713, 23.564], [8.423, 5.685, 19.795], [8.495, 8.897, 19.566], [7.44, 0.482, 17.923], [3.508, 8.7, 12.706], [0.829, 6.163, 17.502], [9.862, 4.862, 16.718], [7.278, 0.379, 20.064], [2.598, 0.678, 16.465], [3.948, 3.052, 16.572], [8.204, 9.61, 15.294], [4.583, 0.272, 17.545], [2.077, 5.173, 15.89], [3.485, 4.375, 12.947], [8.335, 9.024, 17.453], [0.63, 2.34, 20.025], [4.795, 2.71, 13.929], [8.016, 1.173, 14.469], [2.339, 7.462, 18.093], [6.352, 1.85, 15.604], [0.124, 4.049, 14.466], [6.825, 7.559, 16.876], [6.995, 3.635, 17.919], [10.061, 2.48, 17.838], [6.59, 8.254, 14.854], [7.587, 5.015, 16.253], [10.036, 7.893, 16.737], [4.48, 8.418, 17.847], [10.428, 8.689, 14.925], [2.011, 9.207, 14.999], [9.177, 2.565, 15.496]]}, "structure_after_r2SCAN": {"cell_angstrom": [10.5, 10.5, 31.0], "elements": "O Si O Si O O O Si Si Si Si O O O O O O O Si O O O O O O O O Si Si O O O Si Si Si Si O O O O O Si O Si Si O O Si O O O Si Si Si O O Si O O O O O O O O O O Si Si O O Si O O O Hf Hf O O O O Hf Hf O O Hf O O O Hf Hf O Hf O O O O O O Hf Hf Hf O Hf Hf O O O O O O O O O Hf Hf Hf O O O O Hf Hf O O O Hf O O Hf O Hf Hf O Hf O O O O Hf O O O O O O O O In O In La O O O O O In O La In O O La O O La In La O La In O O", "tags": "000111001000100001110011001000101100001100001110000111111100111110111110122111221122221221111121112222111211111111122221222222111121212122122222111111111111111111111111111111", "positions_angstrom": [[5.39, 8.342, 6.058], [2.246, 3.444, 6.142], [2.34, 6.485, 8.126], [3.619, 8.957, 11.059], [9.131, 5.176, 10.893], [0.769, 0.409, 17.758], [1.194, 2.421, 5.424], [0.856, 8.887, 6.64], [7.842, 4.376, 10.329], [4.861, 2.137, 6.756], [2.404, 6.354, 6.497], [0.125, 1.775, 7.749], [9.528, 9.686, 10.624], [1.341, 10.381, 6.203], [5.27, 7.155, 8.373], [6.27, 3.005, 6.768], [5.158, 4.375, 8.616], [3.213, 3.782, 10.169], [2.115, 0.974, 11.156], [6.615, 6.999, 13.051], [3.773, 2.955, 5.849], [7.704, 4.504, 8.652], [10.174, 8.456, 12.804], [6.122, 4.547, 14.093], [3.962, 6.274, 6.128], [1.108, 8.76, 8.238], [3.43, 0.073, 10.835], [6.443, 4.4, 7.621], [5.823, 9.786, 6.671], [7.312, 9.922, 6.082], [7.169, 0.334, 10.362], [1.628, 7.661, 5.902], [6.998, 5.426, 13.017], [6.834, 1.742, 11.063], [0.986, 2.712, 8.729], [5.941, 8.342, 9.229], [6.418, 5.698, 6.629], [5.719, 9.681, 8.3], [2.541, 8.089, 10.245], [3.558, 0.361, 14.039], [4.353, 1.982, 8.307], [0.433, 1.247, 6.246], [5.031, 0.62, 6.198], [8.786, 10.09, 6.635], [3.328, 9.267, 14.056], [5.102, 8.538, 10.59], [1.211, 2.516, 15.564], [1.553, 7.498, 9.139], [9.752, 8.802, 6.372], [9.444, 0.815, 5.783], [1.853, 4.984, 5.806], [2.627, 3.872, 11.69], [0.151, 5.117, 10.427], [2.219, 3.649, 16.26], [1.131, 10.463, 11.885], [2.405, 2.271, 12.13], [10.117, 9.918, 12.112], [5.421, 2.449, 10.594], [0.121, 3.906, 9.376], [8.699, 10.322, 8.251], [7.521, 8.333, 9.557], [6.76, 4.924, 11.437], [8.491, 5.234, 13.706], [0.457, 6.587, 9.872], [1.531, 1.661, 9.823], [2.088, 3.343, 7.74], [1.142, 4.623, 11.646], [8.24, 9.81, 9.699], [4.512, 3.14, 9.437], [8.008, 2.782, 10.619], [9.4, 0.545, 12.989], [5.295, 6.881, 6.771], [6.635, 1.578, 12.648], [7.44, 0.187, 25.188], [7.112, 8.937, 23.375], [4.313, 5.423, 21.08], [4.294, 1.884, 21.026], [0.477, 7.136, 21.518], [9.881, 0.192, 25.138], [4.584, 8.944, 23.179], [5.62, 8.675, 19.432], [1.81, 3.686, 19.878], [0.75, 3.687, 23.664], [2.189, 3.686, 25.19], [4.63, 7.192, 25.137], [8.586, 5.437, 24.764], [0.352, 5.595, 19.389], [7.44, 3.687, 25.192], [1.863, 1.937, 23.376], [9.501, 1.974, 21.11], [6.961, 7.082, 19.96], [3.234, 3.625, 21.346], [6.96, 3.718, 19.76], [5.698, 0.15, 21.464], [2.19, 0.186, 25.19], [8.255, 2.084, 19.437], [5.609, 1.906, 19.414], [0.47, 0.225, 21.495], [7.112, 1.938, 23.377], [3.335, 5.436, 24.765], [3.336, 8.936, 24.764], [6.0, 3.689, 23.665], [4.464, 8.567, 15.029], [9.594, 5.447, 21.02], [9.598, 8.899, 21.071], [1.862, 8.937, 23.376], [5.738, 3.668, 21.433], [5.75, 7.166, 21.556], [8.505, 0.13, 21.168], [0.486, 3.82, 21.492], [1.603, 3.763, 17.769], [2.865, 1.923, 19.486], [8.425, 3.749, 21.278], [8.437, 7.172, 21.334], [5.721, 1.574, 17.251], [0.749, 0.187, 23.664], [8.586, 1.938, 24.766], [9.881, 3.692, 25.134], [9.835, 1.944, 23.18], [2.97, 9.04, 19.417], [7.441, 7.187, 25.189], [0.75, 7.187, 23.662], [8.585, 8.937, 24.764], [2.19, 7.186, 25.188], [9.834, 8.946, 23.178], [9.834, 5.446, 23.179], [4.319, 9.002, 21.066], [0.462, 8.908, 19.643], [5.631, 5.511, 19.514], [1.777, 7.249, 19.845], [1.862, 5.436, 23.375], [1.604, 0.224, 19.778], [6.0, 7.187, 23.664], [3.154, 0.183, 21.281], [5.999, 0.187, 23.663], [2.877, 5.427, 19.664], [7.113, 5.436, 23.378], [9.881, 7.192, 25.135], [3.242, 7.269, 21.277], [3.335, 1.936, 24.766], [4.585, 1.943, 23.181], [4.63, 3.691, 25.137], [4.631, 0.189, 25.136], [4.584, 5.446, 23.18], [8.14, 5.441, 19.394], [8.226, 8.67, 19.275], [7.256, 0.265, 17.611], [3.433, 8.572, 12.611], [0.601, 5.92, 17.206], [9.641, 4.632, 16.472], [6.997, 0.132, 19.75], [2.377, 0.604, 16.219], [3.695, 2.932, 16.166], [8.114, 9.418, 15.071], [4.338, 0.112, 17.307], [1.784, 5.02, 15.508], [3.558, 4.434, 12.805], [8.188, 8.838, 17.201], [0.356, 2.084, 19.654], [4.67, 2.604, 13.761], [7.858, 0.961, 14.29], [2.119, 7.198, 17.763], [6.13, 1.544, 15.335], [-0.174, 3.909, 14.182], [6.651, 7.398, 16.643], [6.759, 3.404, 17.606], [9.746, 2.264, 17.489], [6.447, 8.154, 14.649], [7.398, 4.973, 16.13], [9.821, 7.628, 16.488], [4.213, 8.226, 17.511], [10.348, 8.482, 14.758], [1.905, 9.043, 14.884], [8.905, 2.447, 15.232]]}, "run_times": ["melt and quench of 2 cells with the learned potential PET-MAD, 64 runs (174 atoms): 2,218 to 4,965 s each on 4 vCPUs (AMD EPYC, Intel Xeon).", "r²SCAN relaxation, 128 runs (174 atoms): 149 to 1,180 s each on 16 vCPUs (AMD EPYC, Intel Xeon).", "HSE06 single point, 4 runs (174 atoms): 470 to 795 s each on 16 vCPUs (AMD EPYC, Intel Xeon)."]}